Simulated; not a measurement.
{"material": "amorphous Ge₁₃As₈Te₇₂Se₇", "family": "infrared chalcogenide glasses", "design": {"base": "Te", "second": "Ge", "second_percent": 13, "third": "Se", "third_percent": 7, "fourth": "As", "fourth_percent": 8}, "nominal_atomic_percent": {"As": 8.0, "Ge": 13.0, "Se": 7.0, "Te": 72.0}, "method": "One cell of this glass, which learned potentials quenched from the melt and DFT then relaxed. One cell's values scatter about the glass's. The melts were cooled under a load, which was chosen to bring six trial glasses near their measured densities. So fast a quench leaves more disorder than a real glass has, and the composition may really crystallise or unmix. VASP then calculated the cells in r²SCAN+rVV10 at one k-point, without spin. A cell counts as relaxed if no force is over 0.15 eV/Å. A learned potential proposes how the ions follow a strain or a field, and directions in which it slides are pinned. That can leave one cell's modulus a fifth too high. The moduli are Voigt's averages, an upper bound. Neighbours are counted within 0.4 Å of the sum of their covalent radii but not across four-membered rings, and their means are over the atoms. The mean bond length averages each kind of bond's median. The formation energy is from the elements' crystals and molecules, whose runs had their own cutoff and k-meshes, with no correction. The electrons' responses are plain r²SCAN's. The spectrum is of independent electrons on a finer mesh, with the empty bands raised by HSE06's shift. Tauc's line is fitted where α is 100,000 to 400,000 per cm. The index is at 1550 nm, from that spectrum alone. The index leaves out the defects' absorption, below the Tauc gap or under 0.25 eV in r²SCAN. A nearly gapless cell's index can be a fifth from the others'.", "check_against_measurements": {"summary": "Against measurements on chalcogenide films and glasses, this method's mean error, and its root-mean-square error in a change, were: density 3% low and 4% (32 cases, and 1 with no value); Young's modulus 14% low and 20% (32 cases); index 7% high and 11% (18 cases); dielectric constant κ 4% high and 24% (8 cases, and 2 with no value); Tauc gap 22% low and 29% (27 cases). Over amorphous materials of all sorts, they were 1% high and 2% for 50 bond lengths, and 1% high and 13% for 53 coordination numbers. Between like materials the Tauc gap did no better than predicting no change. There were too few cases to judge dielectric constant κ. No formation energy or thermal conductivity was compared.", "properties": {"density": {"bar": "met", "least_change_taken_as_resolved": "10%"}, "Young's modulus": {"bar": "missed, with an error in a change of 20%, against a bar of 13% and 44% for predicting no change", "least_change_taken_as_resolved": "22%"}, "refractive index": {"bar": "missed, with an error in a change of 11%, against a bar of 3.5% and 22% for predicting no change", "least_change_taken_as_resolved": "13%"}, "mean bond length": {"bar": "missed, with an error in a change of 2.7% among films, against a bar of 2% and 22% for predicting no change", "least_change_taken_as_resolved": "4%"}, "mean coordination number": {"bar": "missed, with an error in a change of 13% (15% among films), against a bar of 10% and 69% for predicting no change", "least_change_taken_as_resolved": "17%"}}, "failed": {"Tauc gap, between like materials": "an error in a change of 29%, against a bar of 9% and 24% for predicting no change"}}, "atoms_in_the_cell": {"As": 8, "Ge": 13, "Se": 7, "Te": 72}, "density_g_per_cm3": 5.277, "youngs_modulus_gpa": 16.419, "mean_coordination": 2.38, "mean_bond_length_angstrom": 2.663, "formation_energy_ev_per_atom": 0.061, "bulk_modulus_gpa": 14.368, "shear_modulus_gpa": 6.269, "failures": [], "structure_from_the_learned_potential": {"cubic_cell_side_angstrom": 14.991, "positions_angstrom": {"As": [[6.958, 14.348, 10.315], [11.023, 3.599, 11.927], [1.289, 6.673, 2.436], [7.359, 11.348, 9.575], [9.591, 11.271, 0.406], [9.621, 10.29, 2.686], [13.532, 1.56, 4.962], [7.627, 1.659, 11.06]], "Ge": [[13.016, 6.31, 12.109], [7.231, 13.801, 14.137], [11.326, 13.879, 3.316], [7.337, 6.379, 0.046], [6.357, 5.002, 12.02], [2.833, 0.327, 4.651], [3.361, 2.691, 4.918], [1.109, 12.095, 5.499], [13.829, 9.887, 12.534], [8.769, 1.441, 8.881], [0.948, 7.588, 10.572], [1.816, 13.114, 2.009], [9.188, 13.701, 11.116]], "Se": [[5.456, 6.133, 1.474], [1.249, 12.548, 14.736], [11.492, 5.262, 13.602], [12.249, 8.48, 11.43], [0.202, 11.925, 3.299], [7.51, 4.255, 13.984], [10.508, 14.898, 9.507]], "Te": [[5.915, 7.923, 6.544], [12.668, 14.911, 1.379], [10.32, 1.934, 1.623], [5.744, 9.336, 9.996], [6.475, 0.807, 0.631], [12.544, 4.833, 10.068], [8.822, 14.358, 2.742], [9.552, 6.959, 1.306], [0.533, 13.798, 11.747], [1.191, 3.054, 7.731], [14.147, 14.304, 9.396], [1.288, 2.8, 10.543], [11.805, 14.715, 5.72], [1.285, 14.465, 6.563], [1.152, 3.939, 4.595], [9.906, 8.916, 14.228], [4.751, 8.522, 2.004], [12.937, 5.306, 5.969], [4.824, 0.735, 8.015], [3.218, 10.515, 5.418], [4.644, 12.284, 6.943], [3.999, 6.178, 5.521], [2.482, 3.926, 1.584], [7.296, 0.575, 6.831], [3.921, 0.569, 14.651], [14.007, 6.02, 1.184], [6.935, 8.24, 13.263], [2.673, 0.451, 10.918], [6.965, 11.431, 0.183], [3.449, 11.336, 14.262], [9.702, 6.421, 5.24], [1.6, 7.06, 7.057], [7.511, 7.906, 4.319], [11.888, 3.459, 3.964], [10.613, 10.187, 6.888], [14.858, 10.572, 7.215], [4.999, 3.19, 3.004], [14.144, 7.315, 8.688], [13.824, 3.272, 1.324], [5.407, 2.955, 10.7], [4.338, 12.376, 1.941], [1.473, 0.637, 2.45], [14.797, 2.546, 13.711], [0.292, 8.346, 4.301], [7.455, 3.029, 4.748], [12.817, 11.867, 0.493], [5.566, 13.283, 12.189], [8.048, 6.391, 10.554], [8.078, 11.329, 7.038], [12.928, 11.981, 8.607], [3.818, 11.239, 9.482], [5.067, 14.063, 4.256], [9.666, 14.517, 13.541], [13.401, 2.443, 7.453], [12.739, 12.251, 12.59], [12.52, 1.524, 12.614], [9.547, 11.116, 10.96], [2.238, 8.609, 0.779], [4.516, 6.7, 12.718], [3.11, 6.716, 9.457], [3.463, 3.19, 14.068], [10.062, 3.459, 7.939], [7.911, 11.852, 3.839], [11.931, 11.304, 3.443], [9.848, 7.7, 7.701], [13.967, 9.23, 0.063], [12.593, 7.676, 4.458], [8.512, 4.055, 2.378], [1.062, 10.125, 11.212], [7.756, 4.969, 8.19], [0.485, 6.43, 12.89], [4.394, 3.547, 7.142]]}}, "structure_relaxed_by_dft": {"cubic_cell_side_angstrom": 15.256, "positions_angstrom": {"As": [[7.026, 14.698, 10.53], [11.19, 3.737, 11.965], [0.992, 6.823, 2.181], [7.669, 11.733, 9.735], [9.589, 11.57, 0.528], [9.462, 10.629, 2.825], [13.851, 1.605, 4.969], [7.714, 1.785, 11.203]], "Ge": [[13.293, 6.419, 12.092], [7.232, 14.111, 14.448], [11.688, 13.945, 3.131], [7.686, 6.277, 0.107], [6.462, 5.006, 12.351], [2.839, 0.39, 4.867], [3.292, 2.807, 5.118], [1.064, 12.253, 5.589], [14.137, 9.983, 12.454], [8.854, 1.549, 9.023], [1.349, 7.597, 10.867], [1.781, 13.377, 2.153], [9.306, 14.12, 11.352]], "Se": [[5.479, 6.08, 1.049], [1.259, 13.028, 15.082], [11.758, 5.401, 13.638], [12.58, 8.566, 11.328], [0.131, 12.179, 3.377], [7.633, 4.16, 14.252], [10.665, 0.174, 9.842]], "Te": [[5.775, 7.909, 6.882], [13.025, 14.777, 1.043], [11.596, 1.915, 1.41], [6.245, 9.553, 10.145], [6.424, 0.732, 0.842], [12.665, 4.912, 10.085], [9.257, 14.71, 2.469], [9.634, 6.11, 1.821], [0.597, 14.087, 11.97], [1.069, 2.803, 7.792], [14.415, 14.595, 9.654], [1.188, 2.839, 10.58], [12.275, 14.813, 5.512], [1.284, 14.61, 6.705], [1.132, 4.204, 4.752], [10.326, 9.203, 14.794], [4.706, 8.294, 2.097], [13.029, 5.503, 6.101], [5.001, 0.813, 7.96], [3.232, 10.739, 5.399], [4.649, 12.31, 7.171], [3.556, 6.424, 5.903], [2.128, 3.926, 1.735], [7.532, 0.428, 7.017], [3.817, 0.276, 0.054], [14.062, 6.061, 0.891], [7.859, 8.373, 13.84], [2.669, 0.627, 11.231], [7.023, 11.644, 0.099], [3.299, 11.587, 14.563], [9.534, 6.839, 5.362], [1.841, 8.283, 7.188], [7.291, 8.341, 4.637], [12.327, 3.603, 4.033], [10.926, 10.345, 7.111], [14.846, 10.736, 7.156], [4.834, 3.371, 3.106], [0.159, 6.666, 8.74], [14.379, 3.295, 1.299], [5.453, 3.067, 10.93], [4.324, 12.723, 2.024], [1.46, 0.686, 2.637], [14.985, 2.406, 13.875], [15.093, 8.683, 3.626], [7.108, 3.87, 4.733], [12.871, 11.599, 0.309], [5.548, 13.83, 12.452], [8.277, 6.35, 10.962], [8.623, 11.839, 7.281], [13.187, 12.313, 8.797], [4.118, 11.262, 9.683], [5.008, 14.321, 4.355], [9.65, 14.869, 13.837], [13.551, 2.347, 7.485], [13.052, 12.329, 12.767], [12.595, 1.632, 12.796], [9.827, 11.576, 11.18], [2.319, 8.81, 0.741], [4.57, 6.644, 13.165], [3.857, 6.944, 10.449], [3.184, 2.852, 14.543], [10.097, 3.573, 7.994], [8.263, 12.636, 4.026], [11.959, 11.312, 3.406], [9.846, 7.924, 7.881], [14.429, 9.232, 14.954], [12.634, 7.698, 4.394], [8.725, 3.573, 2.573], [1.147, 10.211, 11.178], [7.916, 5.252, 8.463], [0.458, 6.548, 13.118], [4.42, 3.546, 7.346]]}}, "run_times": ["melt and quench on a learned NEP in LAMMPS, and an anneal on PET-MAD-S 1.6, 6 runs (100 atoms): 701 to 1,382 s each on 4 vCPUs (AMD EPYC, Intel Xeon).", "r²SCAN+rVV10 relaxation in VASP, 6 runs (100 atoms): 1,334 to 3,497 s each on 16 vCPUs (AMD EPYC).", "a step, with no result, 4 runs: 81 to 17,141 s each on 16 vCPUs (AMD EPYC, Intel Xeon).", "r²SCAN+rVV10 elastic constants in VASP, 6 runs (100 atoms): 1,772 to 2,369 s each on 16 vCPUs (AMD EPYC).", "HSE06 levels in VASP, 4 runs (100 atoms): 154 to 262 s each on 16 vCPUs (AMD EPYC, Intel Xeon).", "r²SCAN optical spectrum in VASP, 4 runs (100 atoms): 408 to 1,142 s each on 16 vCPUs (AMD EPYC, Intel Xeon)."]}